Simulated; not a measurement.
{"formula": "Nb2CrRh", "space_group": "P4/mmm", "property": "orbital make-up of the electronic states", "method": {"name": "r²SCAN, with Löwdin's projections of the states", "program": "our DFT code", "known_error": "In our tests on 61 crystals, our DFT code and VASP agreed within 0.05 eV on a centre and 1 point on a share nine times in ten, but another choice of orbitals often changes a share by 10 to 60% of itself, and typically moves a centre by 0.1 eV, or by 0.3 for an early metal's d and 0.7 for a metal's p."}, "notes": ["Our DFT code projects the states on free atoms' orbitals, made orthogonal by Löwdin's method, and our own script averages over energy, so counts and shares are approximate.", "A shell's centre is the mean energy of the middle 80% of its filled states, over all its element's atoms, and its marks are the means around their 10% and 90% points. Its count includes its share of the bonds, so a formally empty shell has one too.", "Energies are from the Fermi level, and states are counted down to −12 eV, or −17 for Nb 4d and Cr 3d. A shell may have gaps between its marks, so its centre is a mean and needn't be a level. Weight in a distant band can pull a mark far out, and the centre too.", "Densities of states are of both spins, and are converged to about 5%, except beside narrow peaks and in dips. Those at the Fermi level are averaged over about 0.1 eV, so beside a steep edge they take in its tail.", "The rest of the states lies in shells that aren't named, such as most elements' outer s, or in no orbital, as between the atoms. Most metals' empty p shells aren't projected on, so their neighbours' counts and shares take in part of that weight.", "The remaining notes are on the crystal's structure and ground state.", "r²SCAN puts the magnetic metals Cr, Fe and Co too low in energy beside many of their compounds, so one that has been made can seem unstable, most of all where that element is among its competing phases."], "values": {"filled_shells": {"Nb 4d": {"electrons_per_atom": 4.1, "centre_eV": -2.85, "lower_mark_eV": -4.8, "upper_mark_eV": -0.9}, "Cr 3d": {"electrons_per_atom": 5.2, "centre_eV": -1.88, "lower_mark_eV": -3.7, "upper_mark_eV": -0.7}, "Rh 4d": {"electrons_per_atom": 8.2, "centre_eV": -3.52, "lower_mark_eV": -4.9, "upper_mark_eV": -1.4}}, "states_at_the_fermi_level_per_eV_per_atom": 0.75, "mean_states_per_eV_per_atom_in_ranges_from_the_fermi_level": {"−1.5 to 0 eV": 0.82, "−0.3 to 0 eV": 0.69, "0 to 0.3 eV": 0.84, "0 to 1.5 eV": 1.12}, "shares_at_the_fermi_level_percent": {"Nb 4d": 50, "Rh 4d": 25, "Cr 3d": 14, "the rest": 11}, "states_at_the_fermi_level_per_eV_per_atom_of_its_element": {"Nb 4d": 0.74, "Cr 3d": 0.43, "Rh 4d": 0.76}}, "structure": {"cell": {"a": 3.112, "c": 6.307}, "sites": [["Nb", "2g", 0, 0, 0.2341], ["Cr", "1c", 0.5, 0.5, 0], ["Rh", "1d", 0.5, 0.5, 0.5]], "relaxed_in": "r²SCAN", "starting_structure": "a calculated one from the Alexandria database"}, "ground_state": {"method": "r²SCAN", "program": "our DFT code", "energy_above_hull_meV_per_atom": 122, "magnetic_order": "none"}, "notes_on_the_results": {"notes": ["Within 1.5 eV of the Fermi level the density of states, per eV and atom and averaged over about 0.1 eV, is highest (1.79) at the upper end of that range. Within 1.5 eV of the Fermi level it is lowest (0.42) at −0.40 eV."]}, "run_times": {"this_property": ["Our DFT code, r²SCAN single point with density of states (4 atoms, 726 k-points, 4,851-point k-mesh for the density of states): 23 s on 4 vCPUs (Intel Xeon)."]}}